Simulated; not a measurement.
{"material": "amorphous Sn₄₀In₃₃Ge₂₇ oxide", "family": "amorphous oxide semiconductors", "design": {"base": "Sn", "second": "In", "second_percent": 33, "third": "Ge", "third_percent": 27, "fourth": null, "fourth_percent": 0}, "nominal_atomic_percent": {"Ge": 9.52, "In": 11.64, "O": 64.73, "Sn": 14.11}, "method": "One cell of this glass, which learned potentials quenched from the melt and DFT then relaxed. One cell's values scatter about the glass's. Springs kept the hot anions from pairing. So fast a quench leaves more disorder than a real glass has, and the composition may really crystallise or unmix. VASP then calculated the cells in r²SCAN+rVV10 at one k-point, without spin. A cell counts as relaxed if no force is over 0.15 eV/Å. A learned potential proposes how the ions follow a strain or a field, and directions in which it slides are pinned. That can leave one cell's modulus a fifth too high. The moduli are Voigt's averages, an upper bound. Neighbours are counted within 1.32 times the cation's usual distance to its three nearest anions, and their means are over the cations. The mean bond length averages each kind of bond's median. The formation energy is from the elements' crystals and molecules, whose runs had their own cutoff and k-meshes, with no correction. The electrons' responses are plain r²SCAN's. ε∞ is from our DFT code, by perturbation theory on a 3×3×3 mesh, with the cells as VASP had relaxed them. The ions' part of κ is VASP's, with Born charges from a finite field at one k-point. The spectrum is VASP's, of independent electrons on a 3×3×3 mesh, with the empty bands raised by HSE06's shift. Tauc's line is fitted where α is 30,000 to 200,000 per cm, and no gap is given where it ends well below the cells' lowest transitions. The index is at 633 nm, from our DFT code's ε∞, with that spectrum's dispersion.", "check_against_measurements": {"summary": "Against measurements on dense films and bulk glasses of oxides and oxynitrides, this method's mean error, and its root-mean-square error in a change, were: density 1% low and 5% (45 cases); Young's modulus 18% low and 21% (29 cases); index 1% high and 3% (34 cases); dielectric constant κ 3% low and 37% (76 cases); Tauc gap 13% low and 23% (31 cases, and 1 with no value). Over amorphous materials of all sorts, they were 1% high and 2% for 50 bond lengths, and 1% high and 13% for 53 coordination numbers. No formation energy or thermal conductivity was compared. Those cases had ε∞ from VASP's finite field at one k-point, so the index and κ with our DFT code's ε∞ haven't been compared with measurements.", "properties": {"density": {"bar": "met", "least_change_taken_as_resolved": "12%"}, "Young's modulus": {"bar": "missed, with an error in a change of 21% (23% among films), against a bar of 11% and 64% for predicting no change", "least_change_taken_as_resolved": "26%"}, "refractive index": {"bar": "missed, with an error in a change of 4.1% among films, against a bar of 3.5% and 19% for predicting no change", "least_change_taken_as_resolved": "7%"}, "dielectric constant κ": {"bar": "missed, with an error in a change of 37% (45% among films), against a bar of 15% and 90% for predicting no change", "least_change_taken_as_resolved": "57%"}, "mean bond length": {"bar": "missed, with an error in a change of 2.7% among films, against a bar of 2% and 22% for predicting no change", "least_change_taken_as_resolved": "4%"}, "mean coordination number": {"bar": "missed, with an error in a change of 13% (15% among films), against a bar of 10% and 69% for predicting no change", "least_change_taken_as_resolved": "17%"}}}, "atoms_in_the_cell": {"Ge": 9, "In": 12, "O": 64, "Sn": 14}, "density_g_per_cm3": 6.402, "youngs_modulus_gpa": 120.128, "mean_coordination": 5.686, "mean_bond_length_angstrom": 2.059, "formation_energy_ev_per_atom": -1.764, "static_dielectric_constant": 16.291, "refractive_index": 2.105, "bulk_modulus_gpa": 101.648, "shear_modulus_gpa": 46.096, "electronic_dielectric_constant": 4.225, "hse06_gap_between_levels_at_gamma_ev": 2.56, "failures": [], "structure_from_the_learned_potential": {"cubic_cell_side_angstrom": 10.757, "positions_angstrom": {"Ge": [[5.072, 10.471, 10.543], [7.141, 3.38, 1.961], [8.951, 2.343, 8.482], [5.856, 5.701, 0.101], [2.682, 3.4, 6.582], [8.066, 10.376, 7.537], [10.612, 9.463, 1.129], [1.33, 1.835, 8.657], [8.77, 1.965, 5.299]], "In": [[5.651, 1.87, 6.56], [2.355, 8.448, 10.149], [4.34, 1.831, 2.896], [8.063, 5.317, 8.225], [0.175, 9.343, 7.078], [2.863, 4.49, 0.253], [7.808, 0.107, 1.851], [10.73, 6.13, 10.335], [5.06, 8.598, 7.683], [0.607, 1.755, 0.683], [6.224, 2.534, 9.796], [10.272, 4.421, 2.424]], "O": [[2.189, 6.287, 9.836], [0.739, 4.444, 0.588], [7.228, 2.832, 5.36], [8.165, 3.549, 9.625], [8.607, 3.268, 2.8], [9.109, 3.712, 7.313], [2.337, 0.876, 3.098], [9.317, 9.763, 8.813], [9.22, 1.141, 6.868], [6.236, 8.27, 5.662], [0.339, 8.198, 10.753], [6.858, 7.256, 0.41], [1.929, 4.917, 5.745], [3.954, 9.119, 3.667], [6.742, 0.129, 6.317], [7.099, 4.95, 1.175], [7.626, 5.934, 3.956], [2.208, 2.353, 5.123], [3.172, 3.649, 2.419], [4.353, 3.995, 5.574], [6.814, 1.953, 1.021], [3.994, 6.864, 7.318], [0.889, 7.648, 5.862], [1.428, 10.426, 0.597], [1.101, 2.991, 7.38], [8.954, 6.784, 9.431], [2.273, 6.598, 3.223], [4.443, 6.105, 1.089], [0.743, 9.052, 2.706], [6.526, 5.603, 6.459], [9.356, 0.821, 4.094], [6.952, 9.029, 8.321], [4.903, 4.129, 10.432], [6.133, 6.005, 9.075], [6.384, 8.163, 2.864], [5.985, 3.393, 7.879], [2.163, 2.337, 10.131], [0.344, 5.532, 7.949], [4.117, 9.782, 6.338], [3.115, 4.52, 7.992], [4.953, 0.991, 9.414], [1.068, 10.588, 5.338], [9.217, 7.957, 3.791], [0.506, 2.604, 2.52], [4.313, 9.119, 9.642], [1.689, 8.386, 8.184], [5.804, 3.417, 3.137], [4.754, 5.943, 3.963], [8.831, 8.833, 1.177], [3.601, 1.963, 7.264], [1.588, 0.268, 7.906], [6.428, 0.32, 3.313], [7.63, 1.139, 8.675], [10.429, 1.842, 9.395], [4.511, 1.016, 4.871], [10.66, 5.481, 4.203], [6.748, 10.015, 0.174], [4.257, 0.264, 1.313], [9.68, 6.224, 1.586], [10.213, 3.025, 5.077], [3.266, 8.361, 1.268], [9.82, 0.339, 1.241], [8.923, 9.209, 6.329], [9.05, 6.216, 6.491]], "Sn": [[0.599, 1.455, 4.136], [2.036, 6.476, 7.666], [2.672, 9.945, 2.231], [8.028, 8.532, 9.973], [10.489, 4.77, 6.155], [5.578, 9.935, 4.714], [4.508, 7.441, 2.607], [7.988, 7.1, 2.207], [8.066, 7.524, 5.405], [0.49, 7.409, 3.942], [3.032, 4.89, 3.982], [2.797, 0.476, 6.126], [6.263, 4.67, 4.695], [4.984, 5.101, 7.65]]}}, "structure_relaxed_by_dft": {"cubic_cell_side_angstrom": 10.696, "positions_angstrom": {"Ge": [[5.06, 10.407, 10.455], [7.097, 3.385, 1.954], [8.915, 2.324, 8.448], [5.815, 5.694, 0.108], [2.676, 3.392, 6.545], [8.033, 10.31, 7.495], [10.559, 9.44, 1.103], [1.367, 1.824, 8.584], [8.678, 1.899, 5.264]], "In": [[5.603, 1.824, 6.591], [2.348, 8.393, 10.082], [4.361, 1.795, 2.865], [8.006, 5.283, 8.19], [0.18, 9.317, 7.046], [2.842, 4.445, 0.211], [7.793, 0.14, 1.887], [10.672, 6.087, 10.262], [5.041, 8.504, 7.638], [0.608, 1.797, 0.658], [6.197, 2.518, 9.753], [10.208, 4.4, 2.413]], "O": [[2.182, 6.244, 9.778], [0.703, 4.363, 0.552], [7.154, 2.797, 5.339], [8.147, 3.533, 9.608], [8.557, 3.236, 2.803], [9.025, 3.67, 7.261], [2.341, 0.875, 3.102], [9.287, 9.716, 8.787], [9.203, 1.094, 6.83], [6.197, 8.206, 5.65], [0.335, 8.156, 10.677], [6.805, 7.25, 0.426], [1.932, 4.929, 5.727], [3.899, 9.071, 3.675], [6.746, 0.136, 6.236], [7.081, 4.954, 1.171], [7.582, 5.89, 3.93], [2.188, 2.39, 5.061], [3.163, 3.614, 2.364], [4.344, 3.954, 5.592], [6.752, 1.947, 1.032], [3.953, 6.81, 7.198], [0.912, 7.616, 5.821], [1.432, 10.396, 0.571], [1.07, 2.986, 7.312], [8.887, 6.752, 9.387], [2.244, 6.538, 3.168], [4.402, 6.055, 1.11], [0.741, 9.015, 2.685], [6.502, 5.588, 6.44], [9.254, 0.761, 4.033], [6.917, 8.987, 8.279], [4.895, 4.106, 10.374], [6.059, 6.027, 9.02], [6.322, 8.132, 2.883], [5.971, 3.39, 7.852], [2.202, 2.337, 10.057], [0.333, 5.488, 7.925], [4.111, 9.731, 6.326], [3.083, 4.484, 7.986], [4.943, 0.969, 9.288], [1.045, 10.522, 5.289], [9.162, 7.927, 3.781], [0.503, 2.594, 2.512], [4.309, 9.033, 9.585], [1.689, 8.344, 8.127], [5.755, 3.419, 3.121], [4.696, 5.897, 3.981], [8.788, 8.805, 1.203], [3.535, 1.936, 7.254], [1.579, 0.25, 7.837], [6.334, 0.34, 3.273], [7.577, 1.137, 8.613], [10.401, 1.827, 9.337], [4.48, 1.021, 4.861], [10.609, 5.426, 4.195], [6.739, 9.996, 0.182], [4.223, 0.275, 1.264], [9.658, 6.222, 1.599], [10.13, 2.96, 5.046], [3.258, 8.317, 1.256], [9.768, 0.382, 1.214], [8.883, 9.128, 6.304], [9.021, 6.158, 6.456]], "Sn": [[0.576, 1.437, 4.102], [2.002, 6.454, 7.559], [2.657, 9.903, 2.204], [7.992, 8.51, 9.936], [10.432, 4.688, 6.14], [5.552, 9.86, 4.685], [4.445, 7.388, 2.624], [7.939, 7.074, 2.203], [8.023, 7.461, 5.391], [0.478, 7.362, 3.905], [2.985, 4.823, 3.935], [2.785, 0.464, 6.053], [6.224, 4.634, 4.691], [4.938, 5.073, 7.61]]}}, "run_times": ["r²SCAN response to a field in our DFT code, 4 runs (99 to 102 atoms): 25 to 33 s each on one H100."]}